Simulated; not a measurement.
{"formula": "NiRu3Ir12", "space_group": "P4/mmm", "property": "altermagnetism and spin splitting", "method": {"name": "r²SCAN", "program": "dft", "known_error": "Its classing of a given order agreed with a second analysis for all 137 antiferromagnets in our tests, so it is as sure as the calculated order and structure."}, "notes": ["In the calculated order, spins are opposed in half of the Ni–Ni pairs at 3.81 Å and in all at 5.39 Å. The real crystal's pattern can be another.", "The values leave out spin–orbit coupling.", "The remaining notes are on the crystal's structure and ground state.", "r²SCAN can give a metal moments that are too large, or that the real one lacks, and can choose the wrong order."], "structure": {"cell": {"a": 3.813, "c": 15.285}, "sites": [["Ni", "1a", 0, 0, 0], ["Ru", "1b", 0, 0, 0.5], ["Ru", "2g", 0, 0, 0.2453], ["Ir", "1c", 0.5, 0.5, 0], ["Ir", "1d", 0.5, 0.5, 0.5], ["Ir", "2h", 0.5, 0.5, 0.2501], ["Ir", "4i", 0, 0.5, 0.1245], ["Ir", "4i", 0, 0.5, 0.3746]], "relaxed_in": "r²SCAN", "starting_structure": "a calculated one from the Alexandria database"}, "values": {"is_altermagnet": false, "largest_spin_moment_within_a_sphere_μB": 0.6}, "ground_state": {"method": "r²SCAN", "program": "dft", "energy_above_hull_meV_per_atom": 17, "magnetic_order": "antiferromagnetic"}, "notes_on_the_results": {"notes": ["It isn't an altermagnet, since a translation takes one spin's atoms to the other's, which makes the two spins' bands the same at every k-point. None of the orders that were searched is one."]}}